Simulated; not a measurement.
{"formula": "PoCl", "space_group": "C2/m", "property": "relaxed structure and formation energy", "method": {"name": "r²SCAN+rVV10", "program": "our DFT code", "known_error": "On crystals of molecules or chains in our tests, it missed measured formation enthalpies by 0.07 eV per atom and volumes by 3% on average."}, "notes": ["The values with spin–orbit coupling rest on a further run, with no atom moved. All the others leave it out. In our tests on six compounds, our DFT code and VASP differed by 0.01 eV per atom on average in the coupling's effect on the formation energy.", "The hull is built from a list of measured and predicted phases of these elements, in the same method. Most of those were relaxed by a learned potential and then loosely by DFT, which in a few left the potential's cell as it was.", "Without spin–orbit coupling, which lowers free atoms of Tl, Pb, Bi and Po, the cohesive energy is too high.", "The density takes Po's mass number as 209.", "A label such as Po1 counts that element's sites, in the structure's order.", "Nearly all the compounds of Po from which the hull is built are copies of like elements' compounds, so a missing competing phase is likelier than usual.", "Polonium has no stable isotope, so this crystal is radioactive.", "Its two gaps alone don't show whether spin–orbit coupling has inverted the bands.", "Without spin–orbit coupling, the gap in r²SCAN+rVV10 of a compound of Pb, Bi or Po can be far wider than the real one, as it is in PbTe and Bi₂Te₃."], "caution": "Some of these results are doubtful; see the notes after them.", "values": {"formation_energy_eV_per_atom": -0.572, "energy_above_hull_meV_per_atom": 19, "cohesive_energy_eV_per_atom": 2.45, "band_gap_eV": 0.63, "gap_is_direct": false, "least_direct_gap_eV": 0.66, "density_g_per_cm3": 6.64, "volume_Å3_per_atom": 30.57, "magnetic_order": "none", "formation_energy_with_spin_orbit_eV_per_atom": -0.546, "band_gap_with_spin_orbit_eV": 0.57, "least_direct_gap_with_spin_orbit_eV": 0.57, "dimensions_of_bonding": 1, "is_polar": false, "nearest_neighbours_Å": {"Po–Cl": 2.56}, "neighbours": {"Po1": "3 Cl (1 at 2.56 and 2 at 3.43 Å) and 3 Po (2 at 3.04 and 1 at 3.25 Å) [2 more Cl at 3.69 Å]", "Po2": "2 Cl at 2.95 Å and 3 Po (2 at 3.04 and 1 at 3.25 Å)", "Cl1": "1 Po at 2.56 Å", "Cl2": "4 Po (2 at 2.95 and 2 at 3.43 Å, the nearest two 92° apart)"}, "lowest_mixture_of_other_formulas": [{"formula": "Po2Cl", "space_group": "Pnma", "share_of_atoms": 0.643, "formation_energy_eV_per_atom": -0.412, "structure_is_by_analogy": true}, {"formula": "PoCl4", "space_group": "C2/c", "share_of_atoms": 0.357, "formation_energy_eV_per_atom": -0.914, "structure_is_by_analogy": true}], "energy_above_that_mixture_meV_per_atom": 19}, "structure": {"cell": {"a": 13.65, "b": 4.249, "c": 10.244, "beta": 124.6}, "sites": [["Po", "4i", 0.0702, 0, 0.345], ["Po", "4i", 0.2994, 0, 0.7124], ["Cl", "4i", 0.1084, 0, 0.9453], ["Cl", "4i", 0.363, 0, 0.3198]], "relaxed_in": "r²SCAN+rVV10", "before_relaxation": {"source": "a guess, made by putting other elements into another crystal's structure, with its cell estimated from like compounds, by learned potentials and a fit to DFT's volumes", "space_group": "C2/m", "cell": {"a": 13.679, "b": 4.328, "c": 10.907, "beta": 125.83}, "sites": [["Po", "4i", 0.0692, 0, 0.3449], ["Po", "4i", 0.3022, 0, 0.6989], ["Cl", "4i", 0.1073, 0, 0.9295], ["Cl", "4i", 0.3544, 0, 0.3349]]}}, "notes_on_the_results": {"notes": ["DFT reaches this structure both by itself and after a learned potential has taken the relaxation's first steps. No distortion of lower symmetry was looked for, except any that an order of spins or orbitals brings, so the crystal may be unstable against one.", "With a gap as narrow as this crystal's, r²SCAN+rVV10 can put the wrong valley lowest, as it does in Ge.", "Through its 3 Cl, Po1 shares an edge with 1 Po, and corners with 4 Po (Po–Cl–Po 77 to 172°). Through its 2 Cl, Po2 shares an edge with 1 Po, and corners with 4 Po (Po–Cl–Po 92 to 172°).", "The strongest bonds, judged by their lengths, form chains, and the shortest contact between those is Cl–Cl at 3.41 Å.", "The formation energy is relative to simple cubic Po and Cl₂ molecules.", "Another structure of this formula, one built by analogy with a form of TeI, in space group C2/m too but with its atoms arranged differently, lies 33 meV per atom above the crystal.", "No moments survive from a start with parallel spins.", "The band gap is indirect, from a point near k = (0.61, 0.14, 0.21) to the zone-boundary point k = (1, 0, 0). At their nearest, the two edges' k-points lie 0.28 Å⁻¹ apart. The least direct gap lies at the zone-boundary point k = (1, 0, 0). Here k is in the reciprocal axes of the conventional cell."]}, "run_times": {"relaxation_and_ground_state": ["The learned potential PET-MAD, first guess at the structure, which DFT may not use (8 atoms): 15 s on 4 vCPUs (AMD EPYC).", "Our DFT code, r²SCAN+rVV10 single point, 3 runs (8 atoms, 48 k-points): from 14 s to 43 s (spin-polarised) on 4 vCPUs (AMD EPYC), summing to 99 s.", "Our DFT code, r²SCAN+rVV10 relaxation, 4 runs (8 atoms): from 54 s (48 k-points, 9 steps) to 2.3 min (81 k-points, 31 steps) on 16 vCPUs, summing to 6.2 min.", "Our DFT code, r²SCAN+rVV10 single point with band energies, 2 runs (8 atoms, 108 k-points): 14 s (bands at 159 k-points) and 14 s (bands at 66 k-points) on 16 vCPUs (AMD EPYC).", "Our DFT code, r²SCAN+rVV10 single point with band energies, 2 runs (8 atoms, 108 k-points): 24 s (bands at 27 k-points) and 24 s (bands at 10 k-points) on 4 vCPUs (AMD EPYC).", "Our DFT code, r²SCAN+rVV10+SOC single point with band energies, 2 runs (8 atoms, 48 k-points): 36 s (bands at 12 k-points) and 3.7 min (with a search for the band edges over many further k-points) on 16 vCPUs (AMD EPYC).", "Together these used 3.1 vCPU-hours."]}}